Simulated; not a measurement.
{"formula": "NiO", "space_group": "Fm-3m", "property": "sound speeds, the Debye temperature, and rough estimates of the thermal conductivity", "method": {"name": "Christoffel's equation for sound, starting from the crystal as relaxed in RPBE", "program": "dft", "run_in": "RPBE", "by_quantity": ["Debye temperature, longitudinal speed of sound, transverse speed of sound: RPBE, from the elastic constants"], "in_general": "The elastic constants, from strained cells in the ground state's own method, give the speeds and the Debye temperature. Cahill's model gives the conductivity of a glass, and Slack's formula a rough one for the crystal, with no scattering calculated and the anharmonicity guessed from Poisson's ratio. In our test on 51 measured crystals, with r²SCAN's elastic constants, Slack's was typically off by a factor of 2.6, either way. The ground state's own program gives the stresses. Our own scripts fit the elastic constants to them, and apply the published formulas."}, "values": {"longitudinal_sound_speed_of_a_polycrystal_in_km/s": 6.42, "shear_sound_speed_of_a_polycrystal_in_km/s": 3.31, "Debye_mean_of_the_sound_speeds_in_km/s": 3.69, "highest_sound_speed_in_any_direction_in_km/s": 6.79, "lowest_sound_speed_in_any_direction_in_km/s": 3.0, "acoustic_impedance_of_a_polycrystal_in_MRayl": 41.8, "Debye_temperature_from_the_elastic_constants_in_K": 518, "least_lattice_thermal_conductivity_at_300_K_by_Cahill's_model_in_W/(m_K)": 1.31, "lattice_thermal_conductivity_at_300_K_by_Slack's_formula_in_W/(m_K)": 19.7}, "structure": {"cell": {"a": 4.241}, "sites": [["Ni", "4a", 0, 0, 0], ["O", "4b", 0.5, 0.5, 0.5]], "relaxed_in": "RPBE", "starting_structure": "a measured one from the Crystallography Open Database"}, "notes_on_the_results": {"notes": ["Sound, from the elastic constants by the DFT code's RPBE: in a polycrystal 6.42 km/s lengthwise and 3.31 in shear, from a bulk modulus of 173 GPa, a shear modulus of 71.2 GPa and a density of 6.50 g/cm³. Its acoustic impedance is 41.8 MRayl.", "The three waves' speeds in km/s are 6.79, 3.00 and 3.00 along a. Over all directions they range from 3.00 to 6.79.", "Debye temperature: 518 K, from a mean speed of 3.69 km/s, which is over the single crystal's directions and weights the slowest waves most.", "Cahill's model gives 1.31 W/(m K) at 300 K for the conductivity that its lattice would have as a glass, which is roughly the least that it could have.", "Slack's formula gives 20 W/(m K) at 300 K, for 2 atoms in the primitive cell and a Grüneisen parameter of 1.90, which is only guessed from Poisson's ratio, 0.32. No scattering of phonons was calculated."]}, "run_times": {"this_calculation": ["RPBE relaxation in a fixed cell for the elastic constants, 5 runs (4 atoms, 500 k-points, spin-polarised, 1 step): 6 to 12 s each on 4 vCPUs (Intel Xeon), summing to 54 s."]}}